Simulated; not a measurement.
{"formula": "MgCdO2", "space_group": "R3m", "property": "point defect", "of": {"defect": "Al on Mg's site"}, "method": {"name": "HSE06 supercell at one k-point, with the atoms held where r²SCAN left them after a search in PBEsol, and corrected for its size", "program": "VASP 6.6.1, with our DFT code for the band gap and the permittivities, and pydefect 0.10.1 for the correction"}, "notes": ["Charges from +1 to −1 were calculated, in a supercell of 64 atoms whose images lie 9.6 Å apart. There, at one mean-value k-point, away from Γ, VASP relaxed ten defect structures with PBEsol, and then, with r²SCAN, the best at each charge that the defect held. A relaxation stops, often at its first step in the second functional, once it is predicted to gain under 4 meV more in the first or 8 meV in the second, and that gain is counted. One that runs out of steps may have up to 50 meV left. The size correction (after Kumagai and Oba) uses a static permittivity of 7.1 to 8.0 by axis.", "Only the nearest neighbours are listed, so longer bonds may be left out.", "A shallow level's depth isn't the hybrid's own, since the model takes its mass and permittivity from the study in r²SCAN.", "The remaining notes are on the crystal's structure and ground state.", "The gap of an oxide of Zn, Cd, In or tetravalent Sn in r²SCAN is often half the real one."], "caution": "Some of these results are doubtful; see the notes after them.", "values": {"host_band_gap_eV": 2.17, "stable_charges": [1, 0], "transition_levels": [{"charges": "+1/0", "above_valence_band_eV": 2.11, "below_conduction_band_eV": 0.06, "kind": "shallow donor"}]}, "structure": {"cell": {"a": 3.37, "c": 17.02}, "sites": [["Mg", "3a", 0, 0, 0], ["Cd", "3a", 0, 0, 0.4965], ["O", "3a", 0, 0, 0.3676], ["O", "3a", 0, 0, 0.8858]], "relaxed_in": "r²SCAN", "starting_structure": "a calculated one from the Alexandria database"}, "ground_state": {"method": "r²SCAN", "program": "our DFT code", "energy_above_hull_meV_per_atom": 153, "magnetic_order": "none"}, "notes_on_the_results": {"notes": ["VASP then ran HSE06 on two of the defect's structures and on the perfect cell, with the atoms held. Those are the states that were stable in r²SCAN or might become so, and the hybrid hasn't tested any other charge. The valence-band top is the perfect cell's highest level, moved by r²SCAN's step from its k-point to the true top, and the gap of 2.2 eV is HSE06's by our DFT code.", "As the Fermi level rises through the gap, the defect's charge goes from +1 to 0. (+1/0) is shallow: no deeper state of its electron was found, and a hydrogen-like model with a calculated band mass of 0.26 free-electron masses binds it by roughly 0.059 eV. No negative state was found to be stable in the gap.", "Counting from the valence-band top, the study from r²SCAN's energies, in the same gap, has (+1/0) shallow, about 0.059 eV from the conduction-band bottom by a hydrogen-like model.", "At a charge of +1, it has 4 O at 1.76 to 1.83 Å, where Mg had 4 O at 1.94 to 2.03 Å.", "In HSE06 some of the charge is in a band at a charge of 0, so that state is left out.", "At a charge of −1 the extra electrons spread widely from each of the search's usual starting structures that settled in PBEsol, whose conduction band lies too low. So four distorted starting structures were relaxed again at a k-point where that band lies 1.06 eV higher. None gave a settled structure with those electrons localised in the gap. A DX centre isn't ruled out.", "These further numbers aren't settled. A state at a charge of 0 isn't counted, since some of the charge is in a band. If it is counted, then by HSE06's own states, at +1 and 0, (+1/0) lies 0.31 eV inside the conduction band. The energy of so spread an electron depends on the cell. At its one k-point, the perfect crystal's lowest empty level lies 0.74 eV above the conduction-band bottom, and the electron gains up to 0.15 eV by exchange with itself.", "The remaining notes are on the crystal's structure and ground state.", "Another structure of this formula, one from OQMD in space group R-3m, lies 95 meV per atom below the crystal."], "on_the_method": {"known_error": "Twenty donors' levels were 0.13 eV from measured ones on average, but the eight deeper than 0.1 eV were 0.3 off and the worst 1.2."}}, "run_times": {"this_property": ["Our DFT code, r²SCAN single point (4 atoms, 196 k-points): 5 s on 4 vCPUs (Intel Xeon).", "Our DFT code, HSE06 single point (4 atoms, 256 k-points): 11 s on 16 vCPUs (Intel Xeon).", "Our DFT code, r²SCAN single point with band energies (4 atoms, 432 k-points, bands at 4 k-points): 5 s on 4 vCPUs (Intel Xeon).", "Our DFT code, r²SCAN DFPT Γ-point phonons, permittivity and Born charges with their ground state (4 atoms, 500 k-points, further k-points of its own for the field's response): 18 s on 16 vCPUs (Intel Xeon).", "pydefect, finite-size charge corrections, 10 runs: 2 to 4 s each on 4 vCPUs, summing to 27 s.", "Its runs, timed or not, include those on the perfect crystal, and the semilocal search for the defect's structures."]}}